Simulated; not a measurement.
{"formula": "Ba2SbI", "space_group": "R-3m", "property": "band gap under pressure", "method": {"name": "r²SCAN+rVV10, from cells of slightly less and more volume with the shape and atoms relaxed, at 0 K", "program": "dft", "known_error": "In our tests of r²SCAN on nine mostly stiff crystals without moments, the gap's dE/d ln V was on average 1.0 eV from the measured one and its dE/dP 7 meV per GPa, though a soft crystal's error per GPa can be many times that."}, "notes": ["The slopes leave out spin–orbit coupling, which can change them.", "The remaining notes are on the crystal's structure and ground state.", "Without spin–orbit coupling, a narrow gap in r²SCAN+rVV10 of a compound of Sb, Te, Hg or Tl can be too wide as well as too narrow.", "With spin–orbit coupling a gap in r²SCAN+rVV10 is usually too narrow, so it needn't be nearer the real one than the gap without."], "structure": {"cell": {"a": 5.051, "c": 24.539}, "sites": [["Ba", "6c", 0, 0, 0.2603], ["Sb", "3a", 0, 0, 0], ["I", "3b", 0, 0, 0.5]], "relaxed_in": "r²SCAN+rVV10", "starting_structure": "a calculated one, made by putting other elements into a structure from the Materials Project or the Crystallography Open Database and relaxing it with the learned potential PET-OMat"}, "values": {"gap_slope_with_pressure_meV_per_GPa": -119, "gap_slope_with_log_volume_eV": 2.76, "least_direct_gap_slope_with_log_volume_eV": 2.65, "hydrostatic_bulk_modulus_GPa": 23.2}, "ground_state": {"method": "r²SCAN+rVV10", "program": "dft", "energy_above_hull_meV_per_atom": 0, "band_gap_eV": 1.19, "band_gap_with_spin_orbit_eV": 1.02, "magnetic_order": "none"}, "notes_on_the_results": {"notes": ["With 2% less and more volume (steps of 0.02 in ln V), and the shape and atoms relaxed, the pressure changes by +0.49 and −0.44 GPa, which is a bulk modulus of 23.2 GPa. Each 1% of volume changes a by 0.25% and c by 0.50%.", "The r²SCAN+rVV10 gap changes by −54 meV when squeezed and by +56 meV when stretched, so dE/d ln V is 2.76 eV and dE/dP is −119.0 meV per GPa.", "The least direct gap changes by −52 meV when squeezed and by +54 meV when stretched, so its dE/d ln V is 2.65 eV and its dE/dP is −114.2 meV per GPa."]}, "run_times": {"this_property": ["r²SCAN+rVV10 relaxation in a fixed cell, 5 runs (4 atoms, 242 k-points): from 12 s (1 step) to 28 s (3 steps) on 4 vCPUs (Intel Xeon), summing to 97 s.", "r²SCAN+rVV10 single point with band energies, 3 runs (4 atoms, bands at 27 k-points): from 6 s (64 k-points) to 6 s (49 k-points) on 4 vCPUs (AMD EPYC), summing to 18 s.", "Together these used 7.7 vCPU-minutes."]}}